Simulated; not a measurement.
{"formula": "NaTlPuBr6", "space_group": "P-31c", "property": "relaxed structure and formation energy", "method": {"name": "r²SCAN+rVV10", "program": "dft", "known_error": "On compounds of Pa to Cm in our tests, with or without rVV10, it missed over 50 measured formation enthalpies by 0.07 to 0.08 eV per atom and 147 volumes by 2.2% on average."}, "notes": ["A learned potential took the relaxation's first steps, and DFT finished it. No distortion of lower symmetry was looked for, except any that an order of spins or orbitals brings, so the crystal may be unstable against one.", "The values with spin–orbit coupling rest on a further run, with no atom moved and the spins started along c. All the others leave it out. With Pa to Cm we haven't tested the coupling's effect on the formation energy against measurement, and it can differ much between functionals and between programs.", "The hull is built from a list of measured and predicted phases of these elements, in the same method. Most of those were relaxed by a learned potential and then loosely by DFT, which in a few left the potential's cell as it was.", "In our tests the cohesive energies of Th to Cm missed by up to 1 eV per atom.", "Without spin–orbit coupling, which lowers free atoms of Tl, Pb, Bi and Po, the cohesive energy is too high.", "The density takes Pu's mass number as 244.", "The formation energy is relative to bcc Na, hcp Tl, distorted δ-Pu (not its usual form, antiferromagnetic in r²SCAN+rVV10, unlike the real metal) and solid Br₂.", "Our list of phases has no other structure of this formula, so none was compared.", "A partly filled 5f shell has several states in r²SCAN, and a calculation can end in one that is up to 0.1 eV per atom above the lowest, with another gap and another ranking of the magnetic orders.", "The moments on plutonium are the spins alone, without the orbital moment, which opposes the spin and is usually as large or larger. The real moments on plutonium, and their order, may be quite different, or they may vanish. With five 5f electrons plutonium's real moment is about 1 μB at most, and with six it is zero, so a larger spin here doesn't mean a larger real moment.", "Plutonium has no stable isotope, so this crystal is radioactive.", "r²SCAN+rVV10 can choose the wrong magnetic order, or give one to a crystal that really has none."], "caution": "Some of these results are doubtful; see the notes after them.", "structure": {"cell": {"a": 7.315, "c": 13.768}, "sites": [["Na", "2c", "1/3", "2/3", 0.25], ["Tl", "2b", 0, 0, 0], ["Pu", "2d", "2/3", "1/3", 0.25], ["Br", "12i", 0.0179, 0.3773, 0.6304]], "relaxed_in": "r²SCAN+rVV10", "before_relaxation": {"source": "a calculated one from the Alexandria database", "space_group": "P-31c", "cell": {"a": 7.531, "c": 14.081}, "sites": [["Na", "2c", "1/3", "2/3", 0.25], ["Tl", "2b", 0, 0, 0], ["Pu", "2d", "2/3", "1/3", 0.25], ["Br", "12i", 0.024, 0.3751, 0.6361]]}}, "values": {"formation_energy_eV_per_atom": -1.485, "energy_above_hull_meV_per_atom": 28, "cohesive_energy_eV_per_atom": 3.27, "band_gap_eV": 0.45, "gap_is_direct": false, "least_direct_gap_eV": 0.5, "density_g_per_cm3": 4.95, "volume_Å3_per_atom": 35.45, "magnetic_order": "ferromagnetic", "kind_of_order_is_decided_in_this_method": false, "net_moment_μB_per_formula_unit": 4.0, "formation_energy_with_spin_orbit_eV_per_atom": -1.479, "band_gap_with_spin_orbit_eV": 0.59, "dimensions_of_bonding": 3, "is_polar": false, "nearest_neighbours_Å": {"Pu–Br": 2.76, "Na–Br": 2.93, "Tl–Br": 3.24}, "neighbours": {"Na": "6 Br at 2.93 Å [NaBr₆ octahedron, angles 81 to 97°]", "Tl": "6 Br at 3.24 Å [TlBr₆ octahedron]", "Pu": "6 Br at 2.76 Å [PuBr₆ octahedron, angles 87 to 97°]", "Br": "1 Pu at 2.76 Å, 1 Na at 2.93 Å and 1 Tl at 3.24 Å"}, "lowest_mixture_of_other_formulas": [{"formula": "Tl2PuBr6", "space_group": "P2_1/c", "share_of_atoms": 0.5, "formation_energy_eV_per_atom": -1.346, "structure_is_from": "Alexandria"}, {"formula": "Na2PuBr6", "space_group": "Pnnm", "share_of_atoms": 0.5, "formation_energy_eV_per_atom": -1.68, "structure_is_from": "Alexandria"}], "energy_above_that_mixture_meV_per_atom": 28}, "notes_on_the_results": {"notes": ["Through its 6 Br, Na shares edges with 3 Pu, and corners with 6 Tl. Through its 6 Br, Tl shares corners with 6 Na and 6 Pu. Through its 6 Br, Pu shares edges with 3 Na, and corners with 6 Tl.", "The magnetic order is undecided, since the lowest states are too close to rank with confidence. The spins lie 7.3 Å or more apart and hardly couple, so they would be paramagnetic at all but the lowest temperatures.", "The gap depends on the order: in r²SCAN+rVV10 and on the same k-points, another state, with opposed spins and no net moment, has a gap that is 0.05 eV wider.", "The band gap is indirect, from Γ to M. Both edges of the gap belong to the majority spin. The least direct gap within one spin lies at Γ. r²SCAN puts the filled 5f levels of plutonium too high and the empty ones too low, so the real gap may be much wider than r²SCAN's, as it was by 1.5 to 2 eV in our tests of three dioxides.", "Spin–orbit coupling changes the gap by at most a third, and on average narrows the direct gaps by under a third of the least one, so the bands are taken not to be inverted by it."]}, "run_times": {"relaxation_and_ground_state": ["The learned potential PET-OMat, first guess at the structure, which DFT may not use (18 atoms): 7 s on 4 vCPUs (Intel Xeon).", "r²SCAN+rVV10 single point (18 atoms, 18 k-points, spin-polarised): 3.5 min on 4 vCPUs (Intel Xeon).", "r²SCAN+rVV10 single point, 7 runs (spin-polarised): from 22 s (18 atoms, 32 k-points, light settings) to 76 s (36 atoms, 16 k-points, light settings) on 16 vCPUs, summing to 6.6 min.", "r²SCAN+rVV10 relaxation, 4 runs (spin-polarised): from 94 s (18 atoms, 100 k-points, 2 steps) to 7.6 min (36 atoms, 50 k-points, 2 steps) on 16 vCPUs (Intel Xeon), summing to 14 min.", "r²SCAN+rVV10 single point with band energies, 3 runs (18 atoms, spin-polarised): from 32 s (32 k-points, bands at 10 k-points) to 92 s (100 k-points, bands at 36 k-points) on 16 vCPUs, summing to 2.9 min.", "r²SCAN+rVV10+SOC single point with band energies, 2 runs (18 atoms, 32 k-points): 4.8 min (bands at 10 k-points) and 19 min (with a search for the band edges over many further k-points) on 16 vCPUs (Intel Xeon).", "Together these used 13 vCPU-hours."]}}